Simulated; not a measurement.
{"formula": "CsRb2K3F6", "space_group": "C2/m", "property": "effective masses", "method": {"name": "r²SCAN without spin–orbit coupling or phonons, as the bare bands' conductivity masses, averaged over each edge's carriers at 300 K", "program": "The DFT code and BoltzTraP2 26.3.1", "known_error": "We have no test on bands as narrow as its holes', whose masses depend strongly on the functional, and whose real carriers often hop as small polarons, while in our tests the electrons' masses of 12 semiconductors were 8% off HSE06's."}, "notes": ["A carrier's mass is the harmonic mean over directions.", "The distance to the next band is the least at one k-point, among the states within 0.1 eV of the edge.", "Values are capped at 50 mₑ. A heavier mass is only rough, and the interpolation's noise can make it far too light.", "Coordinates of k are in the reciprocal axes of the conventional cell.", "The remaining notes are on the crystal's structure and ground state.", "The gap of a halide in r²SCAN is typically 25 to 35% too narrow, by our tests."], "structure": {"cell": {"a": 17.108, "b": 3.914, "c": 7.859, "beta": 103.58}, "sites": [["Cs", "2a", 0, 0, 0], ["Rb", "4i", 0.3327, 0, 0.6641], ["K", "2c", 0, 0, 0.5], ["K", "4i", 0.3328, 0, 0.169], ["F", "4i", 0.1646, 0, 0.5905], ["F", "4i", 0.1745, 0, 0.0788], ["F", "4i", 0.4965, 0, 0.2717]], "relaxed_in": "r²SCAN", "starting_structure": "a calculated one from the Alexandria database"}, "values": {"electron_mass_mₑ": 0.5, "electron_masses_by_direction_mₑ": {"at 20° from [10−1]": 0.53, "across that direction": 0.49}, "electron_density_of_states_mass_mₑ": 0.5, "effective_density_of_conduction_states_at_300_K_per_cm3": 8.8e+18, "conduction_bottom_at": "Γ", "distance_to_the_next_conduction_band_eV": 0.9, "hole_mass_mₑ": 7.8, "hole_masses_by_direction_mₑ": {"along b": 4.4, "along c": 6.3, "normal to the bc plane": "over 50"}, "hole_density_of_states_mass_mₑ": 10, "effective_density_of_valence_states_at_300_K_per_cm3": 8.1e+20, "valence_top_at": "zone-boundary point k = (0.5, 0.5, 0)", "distance_to_the_next_valence_band_eV": 0.0}, "ground_state": {"method": "r²SCAN", "program": "dft", "energy_above_hull_meV_per_atom": 15, "magnetic_order": "none"}, "notes_on_the_results": {"notes": ["Holes, whose edge lies at the zone-boundary point k = (0.5, 0.5, 0): 4.44 mₑ along b, 6.31 along c and over 480 normal to the bc plane, with a harmonic mean of 7.77. Their density-of-states mass, with all bands and valleys, is 10.1 mₑ. At the edge's own wavevector, the next band lies 0.07 eV lower. Among the states within 0.1 eV of the edge, that vertical distance falls to zero."]}, "run_times": {"this_property": ["r²SCAN single point with band energies, 5 runs (12 atoms, 36 k-points): from 5 s (bands at 259 k-points) to 16 s (bands at 297 k-points) on 16 vCPUs, summing to 48 s.", "BoltzTraP2, band interpolation and Boltzmann transport (12 atoms, 15 bands, 585 irreducible k-points): 13 s on 4 vCPUs (Intel Xeon).", "Together these used 14 vCPU-minutes."]}}